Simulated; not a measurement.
{"formula": "NbGa3", "space_group": "I4/mmm", "property": "Bader charges", "method": {"name": "r²SCAN, with Bader's analysis of the density", "program": "our DFT code", "known_error": "In our tests on over 100 crystals, our DFT code's and VASP's mean charges of an element differed by 0.01 e in the median, and by about 0.3 e at most, in perchlorates, where our DFT code's match a calculation with all the electrons."}, "notes": ["A Bader charge is not an oxidation state: in a salt it's usually smaller, and in an alloy it also counts how the atoms share the space.", "Our own script averages the atoms' charges, and gives any maximum of the density on a bond between two like atoms of a non-metal or metalloid to those atoms.", "Electrons between the atoms, as in an electride, count as an atom's unless the density has a maximum there."], "structure": {"cell": {"a": 3.791, "c": 8.721}, "sites": [["Nb", "2a", 0, 0, 0], ["Ga", "2b", 0, 0, 0.5], ["Ga", "4d", 0, 0.5, 0.25]], "relaxed_in": "r²SCAN", "starting_structure": "a measured one from the Crystallography Open Database"}, "values": {"mean_charges_e": {"Nb": 0.68, "Ga": -0.23}, "mean_basin_volumes_Å3": {"Nb": 15.8, "Ga": 15.6}}, "ground_state": {"method": "r²SCAN", "program": "our DFT code", "energy_above_hull_meV_per_atom": 0, "magnetic_order": "none"}, "run_times": {"this_property": ["Our DFT code, r²SCAN single point with Bader charges (4 atoms, 3,888 k-points): 24 s on 4 vCPUs (Intel Xeon)."]}}